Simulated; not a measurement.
{"formula": "Ag2OsCl6", "space_group": "R-3", "property": "relaxed structure and formation energy", "method": {"name": "r²SCAN+rVV10", "program": "dft", "known_error": "On layered crystals in our tests, it missed measured formation enthalpies by 0.08 eV per atom and volumes by 1.9% on average. Its competing phases and elements may have used any of our builds. Put on one zero, their energies agreed within 0.13 meV per atom in nine of ten, but about one magnetic run in fifty ended in another state."}, "notes": ["A learned potential took the relaxation's first steps, and DFT finished it. No distortion of lower symmetry was looked for, except any that an order of spins or orbitals brings, so the crystal may be unstable against one.", "The values with spin–orbit coupling rest on a further run, with no atom moved and the spins started along c. All the others leave it out.", "The hull is built from a list of measured and predicted phases of these elements, in the same method. Most of those were relaxed by a learned potential and then loosely by DFT, which in a few left the potential's cell as it was.", "In our tests the cohesive energies of 22 transition metals missed by 0.4 eV per atom on average, and a compound carries its elements' errors in proportion.", "The formation energy is relative to fcc Ag, hcp Os and Cl₂ molecules.", "Its gap is called direct or indirect in the zone of the magnetic cell, which is twice as large as the crystal's primitive cell and folds its bands.", "Without a U, the gap in r²SCAN+rVV10 of a compound with moments on an open d shell can be several times too narrow.", "The magnetic orders were compared without spin–orbit coupling, which is strong on Os, and can change which is lowest.", "r²SCAN+rVV10 can choose the wrong magnetic order, or give one to a crystal that really has none."], "caution": "Some of these results are doubtful; see the notes after them.", "values": {"formation_energy_eV_per_atom": -0.682, "energy_above_hull_meV_per_atom": 0, "cohesive_energy_eV_per_atom": 3.22, "band_gap_eV": 0.2, "gap_is_direct": false, "least_direct_gap_eV": 0.4, "density_g_per_cm3": 5.17, "volume_Å3_per_atom": 22.08, "magnetic_order": "antiferromagnetic", "kind_of_order_is_decided_in_this_method": true, "net_moment_μB_per_formula_unit": 0.0, "formation_energy_with_spin_orbit_eV_per_atom": -0.689, "band_gap_with_spin_orbit_eV": 0.19, "dimensions_of_bonding": 2, "is_polar": false, "nearest_neighbours_Å": {"Os–Cl": 2.33, "Ag–Cl": 2.55}, "neighbours": {"Ag": "9 Cl (3 at 2.55, 3 at 3.36 and 3 at 3.41 Å) [3 more Cl at 3.93 Å]", "Os": "6 Cl at 2.33 Å [OsCl₆ octahedron]", "Cl": "1 Os at 2.33 Å and 3 Ag (1 at 2.55, 1 at 3.36 and 1 at 3.41 Å)"}, "shortest_distances_of_other_pairs_Å": {"Ag–Os": 3.98}, "lowest_mixture_of_other_formulas": [{"formula": "AgOsCl6", "space_group": "P4_2/m", "share_of_atoms": 0.711, "formation_energy_eV_per_atom": -0.704, "structure_is_by_analogy": true}, {"formula": "AgCl", "space_group": "Fm-3m", "share_of_atoms": 0.267, "formation_energy_eV_per_atom": -0.673, "structure_is_from": "the Materials Project"}, {"formula": "Os", "share_of_atoms": 0.022}], "energy_above_that_mixture_meV_per_atom": -2}, "structure": {"cell": {"a": 6.474, "c": 16.421}, "sites": [["Ag", "6c", 0, 0, 0.2499], ["Os", "3a", 0, 0, 0], ["Cl", "18f", 0.0521, 0.3177, 0.0815]], "relaxed_in": "r²SCAN+rVV10", "before_relaxation": {"source": "a calculated one, made by putting other elements into a structure from the Materials Project or the Crystallography Open Database and relaxing it with the learned potential PET-OMat", "space_group": "R-3", "cell": {"a": 6.798, "c": 17.773}, "sites": [["Ag", "6c", 0, 0, 0.3292], ["Os", "3a", 0, 0, 0], ["Cl", "18f", 0.0055, 0.2881, 0.0745]]}}, "notes_on_the_results": {"notes": ["The crystal's relaxation moved far from the starting structure.", "Through its 9 Cl, Ag shares a face with 1 Os, edges with 6 Ag and 3 Os, and corners with 6 Ag. Through its 6 Cl, Os shares faces with 2 Ag, and edges with 6 Ag.", "The strongest bonds, judged by their lengths, form layers, and the shortest contact between those is Ag–Cl at 3.36 Å.", "Another structure of this formula, one from our own calculations in space group P-1, lies 1 meV per atom above the crystal, which counts as a tie, and has nearly the same volume.", "In its magnetic order, a distortion strains the crystal by up to 1.5% and shifts atoms by up to 0.10 Å, which is averaged out in the structure that is given.", "Spin–orbit coupling changes the gap by at most a third, and on average narrows the direct gaps by under a third of the least one, so the bands are taken not to be inverted by it."]}, "run_times": {"relaxation_and_ground_state": ["r²SCAN+rVV10 single point, 6 runs (9 atoms): from 7 s (5×5×5 k-mesh, light settings) to 30 s (5×5×5 k-mesh, spin-polarised, light settings) on 4 vCPUs (Intel Xeon), summing to 1.7 min.", "r²SCAN+rVV10 single point, 19 runs (spin-polarised, light settings): from 5 s (18 atoms, 75 k-points) to 44 s (18 atoms, 100 k-points) on 16 vCPUs, summing to 4.4 min.", "r²SCAN+rVV10 relaxation, 6 runs (spin-polarised): from 10 s (9 atoms, 448 k-points, 2 steps) to 86 s (18 atoms, 256 k-points, 6 steps) on 16 vCPUs, summing to 3.7 min.", "r²SCAN+rVV10 single point with band energies, 3 runs (18 atoms, spin-polarised): from 20 s (32 k-points, bands at 16 k-points) to 4.2 min (256 k-points, bands at 195 k-points) on 16 vCPUs (Intel Xeon), summing to 6.8 min.", "r²SCAN+rVV10+SOC single point with band energies, 2 runs (18 atoms, 32 k-points): 46 s (with a search for the band edges over many further k-points) and 1.9 min (bands at 16 k-points) on 16 vCPUs.", "Together these used 4.8 vCPU-hours."]}}